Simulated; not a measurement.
{"formula": "RbCoOs2O8", "space_group": "C2/m", "property": "orbital make-up of the electronic states", "method": {"name": "r²SCAN+U (U = 2.3 eV on Co), with Löwdin's projections of the states", "program": "our DFT code", "known_error": "In our tests on eleven compounds of Cr to Ni, VASP's U, which acts on other orbitals than our DFT code's, gave the d states 1 to 9 points more of the valence edge, in one made the lowest empty state another band's, and moved the d states' centre up by up to 0.4 eV and the anion's p down by up to 0.6 in the five where those were compared, while another choice of orbitals often changes a share by 10 to 60% of itself."}, "notes": ["Our DFT code projects the states on free atoms' orbitals, made orthogonal by Löwdin's method, and our own script averages over energy, so counts and shares are approximate.", "A shell's centre is the mean energy of the middle 80% of its filled states, over all its element's atoms, and its marks are the means around their 10% and 90% points. Its count includes its share of the bonds, so a formally empty shell has one too.", "What a shell has below the lowest energy that is counted, as in the 2s bands of N, O and F, is left out, so its count can be short.", "Energies are from the Fermi level, and states are counted down to −12 eV, or −17 for Rb 4p. A shell may have gaps between its marks, so its centre is a mean and needn't be a level. Weight in a distant band can pull a mark far out, and the centre too.", "The U lowers the filled states of the shell that it acts on and raises the empty ones, so these figures depend on its size.", "Densities of states are of both spins, and are converged to about 5%, except beside narrow peaks and in dips. Those at the Fermi level are averaged over about 0.1 eV, so beside a steep edge they take in its tail.", "The empty d shell of Rb isn't projected on, though those of Ca, Sr and Ba are. So the other atoms' figures take in part of that weight, and can read up to about a fifth higher than they would beside one of those three.", "The rest of the states lies in shells that aren't named, such as most elements' outer s, or in no orbital, as between the atoms. Most metals' empty p shells aren't projected on, so their neighbours' counts and shares take in part of that weight.", "These states are calculated without spin–orbit coupling, which would split Os 5d and Rb 4p.", "The remaining notes are on the crystal's structure and ground state.", "The magnetic orders were compared without spin–orbit coupling, which is strong on Os, and can change which is lowest.", "r²SCAN+U can choose the wrong magnetic order, or give one to a crystal that really has none."], "caution": "The crystal's structure or ground state is in some doubt; see the notes after the results.", "structure": {"cell": {"a": 8.315, "b": 5.865, "c": 8.195, "beta": 96.24}, "sites": [["Rb", "2a", 0, 0, 0], ["Co", "2c", 0, 0, 0.5], ["Os", "4i", 0.3904, 0, 0.7028], ["O", "4i", 0.2433, 0, 0.5303], ["O", "4i", 0.3251, 0, 0.898], ["O", "8j", -0.0008, 0.2439, 0.3159]], "relaxed_in": "r²SCAN+U (U = 2.3 eV on Co)", "starting_structure": "a calculated one from the Alexandria database"}, "values": {"filled_shells": {"Rb 4p": {"electrons_per_atom": 6.0, "centre_eV": -10.9, "lower_mark_eV": -11.0, "upper_mark_eV": -10.6}, "Co 3d": {"electrons_per_atom": 7.1, "centre_eV": -4.05, "lower_mark_eV": -7.2, "upper_mark_eV": -2.1}, "Os 5d": {"electrons_per_atom": 5.0, "centre_eV": -6.9, "lower_mark_eV": -8.2, "upper_mark_eV": -1.6}, "O 2p": {"electrons_per_atom": 4.8, "centre_eV": -5.22, "lower_mark_eV": -7.9, "upper_mark_eV": -2.9}}, "states_at_the_fermi_level_per_eV_per_atom": 0.35, "mean_states_per_eV_per_atom_in_ranges_from_the_fermi_level": {"−1.5 to 0 eV": 0.17, "−0.3 to 0 eV": 0.25, "0 to 0.3 eV": 0.27, "0 to 1.5 eV": 0.32}, "shares_at_the_fermi_level_percent": {"O 2p": 50, "Os 5d": 40, "Co 3d": 7, "the rest": 3}, "states_at_the_fermi_level_per_eV_per_atom_of_its_element": {"Co 3d": 0.28, "Os 5d": 0.84, "O 2p": 0.26}}, "ground_state": {"method": "r²SCAN+U", "program": "our DFT code", "energy_above_hull_meV_per_atom": 116, "magnetic_order": "antiferromagnetic"}, "notes_on_the_results": {"notes": ["Within 1.5 eV of the Fermi level the density of states, per eV and atom and averaged over about 0.1 eV, is highest (0.69) at +1.05 eV. It stays above half of that from +0.73 to +1.23 eV. Unaveraged, it is under 0.002, as in a gap or a very light band, from about −1.73 to −0.88 eV.", "The remaining notes are on the crystal's structure and ground state.", "The electrons with a U may settle in several states, and this is the lowest that a search found in this cell.", "The crystal comes out as a metal with its U, which suits insulators: a U favours moments, and an order of charges or orbitals that would open a gap can be missed."]}, "run_times": {"this_property": ["Our DFT code, r²SCAN+U single point with density of states (24 atoms, 192 k-points, 784-point k-mesh for the density of states, spin-polarised): 2.5 min on 16 vCPUs (AMD EPYC)."]}}